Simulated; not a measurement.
{"formula": "LiAuP2", "space_group": "Cc", "property": "band gap", "method": {"name": "HSE06, without phonons or spin–orbit coupling, but for the values that name the coupling", "program": "dft", "known_error": "In our tests on 27 semiconductors to which it gave under 1 eV, HSE06 missed the measured gap by 0.2 eV on average."}, "notes": ["HSE06's band edges were sought on its k-mesh, at points where the ground state's bands lie at or near their edges, and where its own levels pointed to a narrower gap. So a place that symmetry doesn't fix is usually taken from those bands, and is only rough.", "The change that spin–orbit coupling makes to the gap is from HSE06 made self-consistent with it.", "Coordinates of k are in the reciprocal axes of the conventional cell."], "structure": {"cell": {"a": 6.388, "b": 9.746, "c": 5.435, "beta": 122.02}, "sites": [["Li", "4a", 0, 0.197, 0], ["Au", "4a", 0.1217, 0.088, 0.59], ["P", "4a", 0.0603, 0.3985, 0.3665], ["P", "4a", 0.1844, 0.3956, 0.8274]], "relaxed_in": "r²SCAN", "starting_structure": "a calculated one from the Alexandria database"}, "values": {"band_gap_eV": 0.66, "gap_type": "indirect", "valence_top_at": "zone-boundary point k = (0.5, 0.5, 0)", "conduction_bottom_at": "near k = (0.76, 0.01, −0.46)", "least_direct_gap_eV": 0.99, "least_direct_gap_at": "near k = (0.71, 0, −0.43)", "band_gap_with_spin_orbit_eV": 0.66, "least_direct_gap_with_spin_orbit_eV": 1.03}, "ground_state": {"method": "r²SCAN", "program": "dft", "energy_above_hull_meV_per_atom": 6, "band_gap_eV": 0.4, "band_gap_with_spin_orbit_eV": 0.4, "magnetic_order": "none"}, "run_times": {"this_property": ["HSE06 single point with band energies, 2 runs (8 atoms): 8 s (3×3×3 k-mesh, bands at 3 k-points) and 33 s (105 k-points, bands at 11 k-points) on 16 vCPUs (Intel Xeon).", "HSE06+SOC single point with band energies (8 atoms, 3×3×3 k-mesh, bands at 3 k-points): 1.8 min on 16 vCPUs (Intel Xeon).", "Together these used 40 vCPU-minutes."]}}